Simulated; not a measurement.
{"formula": "Sr4V2O4(Se2O5)(SeO3)4", "space_group": "Fdd2", "property": "the gap in a hybrid whose share of exact exchange follows the crystal's screening", "method": {"name": "a dielectric-dependent hybrid, starting from the crystal as relaxed in r²SCAN", "program": "dft", "run_in": "DD-r²SCANH with spin–orbit coupling", "in_general": "DD-r²SCANH is r²SCAN with a share 1/ε∞ of exact exchange at every range. Elements beyond Ni bring spin–orbit coupling, except beside some lanthanides. Zero-point motion, narrowing wide gaps by up to 1 eV, is omitted. Allowing for both, over 39 solids (Riemelmoser et al., 2026, Nat. Commun. 17, 8323) its mean error was 0.1 eV for gaps under 4.5 eV and 0.4 above. HSE06 rivals it only below 2 eV. The DFT code gives the permittivity and the levels, and our own scripts find the band edges among them.", "caveats": ["This hybrid has no fitted number, but its authors chose r²SCAN as its base by agreement with measured band gaps, and this crystal may have been among those compared."]}, "notes": ["The DFT code calculated the crystal as relaxed in r²SCAN, with no atom moved, in the dielectric-dependent hybrid DD-r²SCANH, which here is r²SCAN with 29.6% exact exchange at every range."], "values": {"band_gap_by_DD-r²SCANH_in_eV": 5.48, "excess_of_the_least_direct_gap_over_the_band_gap_by_DD-r²SCANH_in_eV": 0, "electronic_permittivity_by_r²SCAN": 3.38}, "structure": {"cell": {"a": 12.15, "b": 25.342, "c": 12.896}, "sites": [["Sr", "16b", 0.1076, 0.2142, 0], ["Sr", "16b", 0.1209, 0.3775, 0.9769], ["V", "16b", 0.1072, 0.1303, 0.2554], ["Se", "16b", 0.0992, 0.0617, 0.9579], ["Se", "16b", 0.1082, 0.4497, 0.7235], ["Se", "16b", 0.1233, 0.0235, 0.507], ["O", "8a", 0, 0, 0.44], ["O", "16b", 0.0156, 0.4236, 0.5312], ["O", "16b", 0.0339, 0.4056, 0.7978], ["O", "16b", 0.0388, 0.2131, 0.5551], ["O", "16b", 0.0474, 0.0524, 0.8367], ["O", "16b", 0.0585, 0.165, 0.1596], ["O", "16b", 0.0696, 0.0504, 0.6146], ["O", "16b", 0.0703, 0.1546, 0.3978], ["O", "16b", 0.0768, 0.2166, 0.802], ["O", "16b", 0.0808, 0.3279, 0.46], ["O", "16b", 0.0871, 0.3706, 0.1891]], "relaxed_in": "r²SCAN", "starting_structure": "a measured one from the Crystallography Open Database"}, "notes_on_the_results": {"notes": ["That share is the inverse of the electronic permittivity, which by perturbation theory in r²SCAN is 3.38, the mean of the principal values 3.26, 3.33 and 3.56.", "Band gap in DD-r²SCANH, with spin–orbit coupling: 5.48 eV, direct, at Γ. Without the coupling the band gap is 5.49 eV."]}, "run_times": {"this_calculation": ["r²SCAN DFPT permittivity and Born charges with their ground state (66 atoms, 9 k-points, further k-points of its own for the field's response): 66 s on 16 vCPUs (AMD EPYC).", "r²SCAN-based global hybrid single point with band energies (66 atoms, 9 k-points, bands at 4 k-points): 16 min on 32 vCPUs (Intel Xeon).", "r²SCAN+SOC single point with band energies (66 atoms, 9 k-points, with a search for the band edges over many further k-points): 94 s on 16 vCPUs (AMD EPYC).", "r²SCAN-based global hybrid+SOC single point with band energies (66 atoms, 9 k-points, bands at 2 k-points): 6.5 h on 8 vCPUs (AMD EPYC).", "Together these used 62 vCPU-hours."]}}